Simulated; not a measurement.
{"formula": "Pd2Pt5In", "space_group": "Pbam", "property": "electric field gradients and quadrupole couplings", "method": {"name": "r²SCAN", "program": "our DFT code", "known_error": "These runs use's own PAW data, which differ from the ground state's."}, "notes": ["The gradients are for atoms at rest. Vzz is the tensor's principal value of largest size. A coupling is the size of eQVzz/h, for the isotope's tabulated quadrupole moment Q (Stone, IAEA, INDC(NDS)-0833, 2021). A site's number counts its element's sites in the structure's order.", "Spin–orbit coupling is left out, which can move the gradients at and beside Pt and In. In our tests it moved some heavy elements' by next to nothing, and Bi's in Bi₂Se₃ by over half."], "caution": "Some of these results are doubtful; see the notes after them.", "values": {"sites": {"Pd": {"Vzz_1e21_V_per_m2": 1.97, "asymmetry": 0.2, "isotope": "105Pd", "quadrupole_coupling_size_MHz": 31.4, "highest_NQR_line_MHz": 9.35}, "Pt1": {"Vzz_1e21_V_per_m2": 6.32, "asymmetry": 0.55, "Vzz_axis": "at 50° to its shortest bond (to Pt)"}, "Pt2": {"Vzz_1e21_V_per_m2": -2.13, "asymmetry": 0.29, "Vzz_axis": "at 46° to its shortest bond (to Pt)"}, "Pt3": {"Vzz_1e21_V_per_m2": 2.08, "asymmetry": 0.12, "Vzz_axis": "at 47° to its shortest bond (to Pt)"}, "In": {"Vzz_1e21_V_per_m2": -2.36, "asymmetry": 0.33, "isotope": "115In", "quadrupole_coupling_size_MHz": 44.1, "highest_NQR_line_MHz": 7.28}}}, "structure": {"cell": {"a": 5.596, "b": 11.242, "c": 3.974}, "sites": [["Pd", "4g", 0.2391, 0.3777, 0], ["Pt", "2b", 0, 0, 0.5], ["Pt", "4g", 0.234, 0.1296, 0], ["Pt", "4h", 0.0165, 0.7489, 0.5], ["In", "2d", 0, 0.5, 0.5]], "relaxed_in": "r²SCAN", "starting_structure": "a calculated one from the Alexandria database"}, "ground_state": {"method": "r²SCAN", "program": "our DFT code", "energy_above_hull_meV_per_atom": 17, "magnetic_order": "none"}, "notes_on_the_results": {"notes": ["At Pt3, a coarser mesh of k-points changes the gradient by 14%.", "By Löwdin's projections in our DFT code, Pt1's d orbitals hold 9.01 electrons, and dxy + dx²−y² − (dxz + dyz)/2 − dz² is +0.02, with z along the axis of Vzz; Pt2's d orbitals hold 9.00 electrons, and dxy + dx²−y² − (dxz + dyz)/2 − dz² is +0.03, with z along the axis of Vzz; Pt3's d orbitals hold 9.01 electrons, and dxy + dx²−y² − (dxz + dyz)/2 − dz² is +0.08, with z along the axis of Vzz. These counts move charge from anions to cations, so they compare only between sites with like neighbours, and to about 0.03 electron. A positive imbalance makes Vzz more positive, but uneven p orbitals, which aren't counted, often outweigh it.", "The gradient at Pd, Pt1, Pt2 and Pt3 is what is left of large parts that cancel. In our repeats of gradients over 0.3 × 10²¹ V/m² that passed our other checks, our DFT code's and VASP's sizes differed by over a quarter at 3 of 36 sites of Pd.", "At Pd and In, a coarser mesh of k-points may change the gradient by up to a quarter, or by 0.04 × 10²¹ V/m² where it is small.", "We haven't compared a gradient at Pt1, Pt2 and Pt3 with measurement, so the known error doesn't cover it."]}, "run_times": {"this_property": ["Our DFT code, r²SCAN single point with electric field gradients (16 atoms, 704 k-points): 63 s on 4 vCPUs (Intel Xeon).", "Our DFT code, r²SCAN single point with electric field gradients on a coarser k-mesh as a check (16 atoms, 378 k-points): 80 s on 4 vCPUs (Intel Xeon).", "Our DFT code, r²SCAN single point (16 atoms, 378 k-points): 34 s on 16 vCPUs (Intel Xeon).", "Together these used 19 vCPU-minutes."]}}